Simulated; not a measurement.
{"formula": "SrCaSn", "space_group": "Pnma", "property": "point defect", "of": {"defect": "Sb on Sn's site"}, "method": {"name": "r²SCAN supercell at one k-point, searched from several starting structures in PBEsol, corrected for its size, and set against HSE06's band edges", "program": "VASP 6.6.1, with our DFT code for the band edges and the permittivity, and pydefect 0.10.1 for the correction"}, "notes": ["Charges from +1 to −1 were calculated, in a supercell of 48 atoms whose images lie 12.8 Å apart. There, at one mean-value k-point, away from Γ, VASP relaxed ten defect structures with PBEsol, and then, with r²SCAN, the best at each charge that the defect held. A relaxation stops, often at its first step in the second functional, once it is predicted to gain under 4 meV more in the first or 8 meV in the second, and that gain is counted. One that runs out of steps may have up to 50 meV left. The size correction (after Kumagai and Oba) uses a static permittivity of 22 to 23 by axis.", "Only the nearest neighbours are listed, so longer bonds may be left out."], "caution": "Some of these results are doubtful; see the notes after them.", "values": {"host_band_gap_eV": 0.67, "stable_charges": [1, 0], "transition_levels": [{"charges": "+1/0", "above_valence_band_eV": 0.66, "below_conduction_band_eV": 0.01, "kind": "shallow donor"}], "formation_energy_with_fermi_level_at_valence_band_top_eV": {"+1": -0.43, "0": 0.23}, "formation_energy_with_fermi_level_in_mid_gap_eV": -0.1, "growth_for_these_energies": {"favours_the_defect": "most", "chemical_potentials_from_elements_at_0_K_eV": {"Sb": -2.52, "Sn": -1.59}, "in_equilibrium_with": ["solid SrCaSb from Alexandria"]}}, "structure": {"cell": {"a": 8.455, "b": 5.17, "c": 9.609}, "sites": [["Sr", "4c", 0.0211, 0.25, 0.1821], ["Ca", "4c", 0.1488, 0.25, 0.5714], ["Sn", "4c", 0.2652, 0.25, 0.8916]], "relaxed_in": "r²SCAN", "starting_structure": "a measured one from the Crystallography Open Database"}, "ground_state": {"method": "r²SCAN", "program": "our DFT code", "energy_above_hull_meV_per_atom": 0, "magnetic_order": "none"}, "notes_on_the_results": {"notes": ["Aligned by the mean electrostatic potential, HSE06's valence-band top lies 0.08 eV below r²SCAN's, and its conduction-band bottom 0.01 eV below r²SCAN's, whose gap is 0.59 eV with the supercell's settings. These values leave out spin–orbit coupling, which narrows the ground state's gap by 0.04 eV. Unless it is said below, a deep level stays put while those edges move, so its depth changes by that edge's shift.", "The level (+1/0) is shallow: no deeper state of its electron was found by a search that began in PBEsol, and a hydrogen-like model with a calculated band mass of 0.27 free-electron masses binds it by under 0.01 eV.", "At a charge of +1, it has 4 Ca at 3.21 to 3.28 Å and 5 Sr at 3.51 to 3.80 Å, where Sn had 4 Ca at 3.19 to 3.26 Å and 5 Sr at 3.47 to 3.74 Å.", "At a charge of −1 the extra electrons spread widely from each of the search's usual starting structures that settled in PBEsol, whose conduction band lies too low. So four distorted starting structures were relaxed again at a k-point where that band lies 0.21 eV higher. None gave a settled structure with those electrons localised in the gap. A DX centre isn't ruled out.", "With the Fermi level less than 0.43 eV above the valence-band top its energy is below zero, so it would form until it had pushed the Fermi level back.", "The remaining notes are on the crystal's structure and ground state.", "At its size, the gap in r²SCAN is typically 20 to 40% too narrow, by our tests, and can be under half the real one."], "on_the_method": {"known_error": "Twenty donors' levels were 0.15 eV from measured ones on average, but the seven deeper than 0.1 eV were 0.4 off and the worst 1.4; formation energies were 0.5 eV off for Schottky and Frenkel pairs, nearly all in halides, and a like calculation of neutral oxygen vacancies was 0.8 eV off."}}, "run_times": {"this_property": ["Our DFT code, r²SCAN single point, 2 runs (12 atoms): 11 s (24 k-points) and 19 s (90 k-points) on 4 vCPUs (AMD EPYC).", "Our DFT code, HSE06 single point with band energies (12 atoms, 54 k-points, bands at 4 k-points): 2.5 min on 32 vCPUs (AMD EPYC).", "Our DFT code, r²SCAN single point with band energies (12 atoms, 54 k-points, bands at 4 k-points): 13 s on 4 vCPUs (AMD EPYC).", "Our DFT code, r²SCAN DFPT Γ-point phonons, permittivity and Born charges with their ground state (12 atoms, 90 k-points, further k-points of its own for the field's response): 2.3 min on 16 vCPUs (AMD EPYC).", "pydefect, finite-size charge corrections, 9 runs: 2 to 3 s each on 4 vCPUs (AMD EPYC), summing to 19 s.", "Its runs, timed or not, include those on the perfect crystal, and any on an element, but not those behind its hull of competing phases."]}}